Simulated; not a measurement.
{"formula": "La2Au4GaSi3", "space_group": "P-4m2", "property": "electric field gradients and quadrupole couplings", "method": {"name": "r²SCAN", "program": "dft", "known_error": "These runs use's own PAW data, which differ from the ground state's."}, "notes": ["The gradients are for atoms at rest. Vzz is the tensor's principal value of largest size. A coupling is the size of eQVzz/h, for the isotope's tabulated quadrupole moment Q (Stone, IAEA, INDC(NDS)-0833, 2021). A site's number counts its element's sites in the structure's order.", "Spin–orbit coupling is left out, which can move the gradients at and beside Au. In our tests it moved some heavy elements' by next to nothing, and Bi's in Bi₂Se₃ by over half."], "caution": "Some of these results are doubtful; see the notes after them.", "structure": {"cell": {"a": 4.381, "c": 10.375}, "sites": [["La", "2g", 0, 0.5, 0.2477], ["Au", "1a", 0, 0, 0], ["Au", "1b", 0.5, 0.5, 0], ["Au", "2g", 0, 0.5, 0.6306], ["Ga", "1c", 0.5, 0.5, 0.5], ["Si", "1d", 0, 0, 0.5], ["Si", "2g", 0, 0.5, 0.8682]], "relaxed_in": "r²SCAN", "starting_structure": "a calculated one from the Alexandria database"}, "values": {"sites": {"La": {"Vzz_1e21_V_per_m2": 5.12, "asymmetry": 0.48, "isotope": "139La", "quadrupole_coupling_size_MHz": 25.5, "highest_NQR_line_MHz": 5.34}, "Au1": {"Vzz_1e21_V_per_m2": -16.6, "asymmetry": 0.0, "Vzz_axis": "along c", "isotope": "197Au", "quadrupole_coupling_size_MHz": 220, "highest_NQR_line_MHz": 110}, "Au2": {"Vzz_1e21_V_per_m2": -16.3, "asymmetry": 0.0, "Vzz_axis": "along c", "isotope": "197Au", "quadrupole_coupling_size_MHz": 215, "highest_NQR_line_MHz": 108}, "Au3": {"Vzz_1e21_V_per_m2": -4.48, "asymmetry": 0.24, "Vzz_axis": "along c (towards a neighbouring Si)", "isotope": "197Au", "quadrupole_coupling_size_MHz": 59.2, "highest_NQR_line_MHz": 29.9}, "Ga": {"Vzz_1e21_V_per_m2": -7.03, "asymmetry": 0.0, "isotope": "69Ga", "quadrupole_coupling_size_MHz": 29.1, "highest_NQR_line_MHz": 14.5}, "Si1": {"Vzz_1e21_V_per_m2": -3.0, "asymmetry": 0.0}, "Si2": {"Vzz_1e21_V_per_m2": 0.49, "asymmetry": 0.62}}}, "ground_state": {"method": "r²SCAN", "program": "dft", "energy_above_hull_meV_per_atom": 0, "magnetic_order": "none"}, "notes_on_the_results": {"notes": ["By Löwdin's projections in the DFT code, Au1's d orbitals hold 9.56 electrons, and dxy + dx²−y² − (dxz + dyz)/2 − dz² is +0.03, with z along the axis of Vzz; Au2's d orbitals hold 9.56 electrons, and dxy + dx²−y² − (dxz + dyz)/2 − dz² is +0.03, with z along the axis of Vzz; Au3's d orbitals hold 9.48 electrons, and dxy + dx²−y² − (dxz + dyz)/2 − dz² is +0.01, with z along the axis of Vzz. These counts move charge from anions to cations, so they compare only between sites with like neighbours, and to about 0.03 electron. A positive imbalance makes Vzz more positive, but uneven p orbitals, which aren't counted, often outweigh it.", "The gradient at Au1, Au2 and Au3 is less sure than the known error says. Those of linear gold(I) were 11 to 38% too small, and those of square-planar gold(III) up to 1.9 mm/s off, most of all where the measured one is near zero.", "At La, Ga, Si1 and Si2, a coarser mesh of k-points may change the gradient by up to a quarter, or by 0.04 × 10²¹ V/m² where it is small."]}, "run_times": {"this_property": ["r²SCAN single point with electric field gradients (10 atoms, 1,960 k-points): 1.7 min on 4 vCPUs (Intel Xeon).", "r²SCAN single point with electric field gradients on a coarser k-mesh as a check (10 atoms, 968 k-points): 61 s on 4 vCPUs (Intel Xeon).", "r²SCAN single point (10 atoms, 432 k-points): 42 s on 4 vCPUs (AMD EPYC).", "Together these used 14 vCPU-minutes."]}}